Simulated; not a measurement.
{"formula": "SrScPO", "space_group": "Pmc2_1", "property": "Raman spectrum", "method": {"name": "harmonic modes at Γ, from force constants, Born charges and Raman tensors by perturbation theory in r²SCAN, with Placzek's formula for a powder's areas at 532 nm and 300 K, off resonance", "program": "The DFT code, with our own scripts for the modes, their symmetries and their areas", "known_error": "In our tests on 40 insulators, half of 110 measured Raman lines were met within 1.4%, and nine in ten within 7%; the line of largest area was the one that is measured strongest in 8 of 10 crystals (whose spectra we took from memory), and no efficiency was set against a measured one."}, "notes": ["Strongest means of largest area. Widths aren't calculated, and a narrow line may stand taller.", "Only a few kinds of bond are examined in naming a mode's motion, so it may also stretch others.", "Stability away from Γ wasn't calculated.", "The remaining notes are on the crystal's structure and ground state.", "The gap in r²SCAN is typically 20 to 30% too narrow, by our tests."], "caution": "Some of these results are doubtful; see the notes after them.", "values": {"lines_allowed_by_symmetry": 21, "strongest_line_cm-1": 289, "strongest_line_percent_of_area": 27, "strongest_line_efficiency_1e-9_per_cm_per_sr": 400, "total_efficiency_1e-9_per_cm_per_sr": 1500, "lines": [{"frequency_cm-1": 74, "symmetry": "A1", "area_percent_of_strongest": 45, "kinetic_energy_and_motion": "Sr 52%, Sc 24%, P 17%"}, {"frequency_cm-1": 100, "symmetry": "B2", "area_percent_of_strongest": 13, "kinetic_energy_and_motion": "Sr 71%, P 20%"}, {"frequency_cm-1": 101, "symmetry": "A2", "area_percent_of_strongest": "<1", "kinetic_energy_and_motion": "Sr 92%"}, {"frequency_cm-1": 122, "symmetry": "A2", "area_percent_of_strongest": 4, "kinetic_energy_and_motion": "Sc 50%, P 46%"}, {"frequency_cm-1": 152, "symmetry": "A1", "area_percent_of_strongest": 43, "kinetic_energy_and_motion": "Sr 57%, Sc 20%, P 17%"}, {"frequency_cm-1": 153, "symmetry": "B2", "area_percent_of_strongest": 2, "kinetic_energy_and_motion": "Sr 50%, Sc 25%, P 18%"}, {"frequency_cm-1": 154, "symmetry": "B1", "area_percent_of_strongest": 2, "kinetic_energy_and_motion": "Sr 49%, Sc 25%, P 24%"}, {"frequency_cm-1": 189, "symmetry": "A1", "area_percent_of_strongest": 16, "kinetic_energy_and_motion": "Sr 35%, Sc 33%, P 23%"}, {"frequency_cm-1": 206, "symmetry": "B2", "area_percent_of_strongest": 5, "kinetic_energy_and_motion": "P 62%, Sr 22%"}, {"frequency_cm-1": 237, "symmetry": "A1", "area_percent_of_strongest": 4, "kinetic_energy_and_motion": "P 67%, Sc 23%"}, {"frequency_cm-1": 249, "symmetry": "B2", "area_percent_of_strongest": 1, "kinetic_energy_and_motion": "P 45%, Sc 24%, O 23%"}, {"frequency_cm-1": 289, "symmetry": "A1", "area_percent_of_strongest": 100, "kinetic_energy_and_motion": "P 58%, Sc 34%"}, {"frequency_cm-1": 303, "symmetry": "B2", "area_percent_of_strongest": 24, "kinetic_energy_and_motion": "Sc 47%, P 37%, O 16%"}, {"frequency_cm-1": 307, "symmetry": "A2", "area_percent_of_strongest": 29, "kinetic_energy_and_motion": "O 97%"}, {"frequency_cm-1": 311, "symmetry": "B1", "area_percent_of_strongest": 4, "kinetic_energy_and_motion": "O 80%, P 18%"}, {"frequency_cm-1": 342, "symmetry": "B1", "area_percent_of_strongest": "<1", "kinetic_energy_and_motion": "Sc 49%, P 41%"}, {"frequency_cm-1": 343, "symmetry": "A2", "area_percent_of_strongest": 21, "kinetic_energy_and_motion": "P 52%, Sc 48%"}, {"frequency_cm-1": 411, "symmetry": "A1", "area_percent_of_strongest": 31, "kinetic_energy_and_motion": "O 80%, Sc 20%; stretches Sc–O"}, {"frequency_cm-1": 463, "symmetry": "B2", "area_percent_of_strongest": 6, "kinetic_energy_and_motion": "O 56%, Sc 44%; stretches Sc–O"}, {"frequency_cm-1": 478, "symmetry": "A1", "area_percent_of_strongest": 10, "kinetic_energy_and_motion": "O 79%, Sc 20%; stretches Sc–O"}, {"frequency_cm-1": 594, "symmetry": "B2", "area_percent_of_strongest": 7, "kinetic_energy_and_motion": "O 85%; stretches Sc–O"}], "optical_modes_by_where_symmetry_allows_them": {"Raman": "4A2", "Raman and infrared": "7A1 + 3B1 + 7B2"}, "mean_electronic_permittivity": 5.49}, "structure": {"cell": {"a": 4.506, "b": 6.892, "c": 6.12}, "sites": [["Sr", "2a", 0, 0.2145, 0], ["Sc", "2b", 0.5, 0.3797, 0.4102], ["P", "2a", 0, 0.231, 0.5066], ["O", "2b", 0.5, 0.3726, 0.0792]], "relaxed_in": "r²SCAN", "starting_structure": "a calculated one from the Open Quantum Materials Database"}, "ground_state": {"method": "r²SCAN", "program": "dft", "energy_above_hull_meV_per_atom": 105, "magnetic_order": "none"}, "notes_on_the_results": {"notes": ["In the vibration at 289 cm⁻¹, with the largest move of an atom taken as 0.1 Å, the first-order changes of length include 0.00 to +0.02 Å for Sc–O (2.00 to 2.03 Å long, and changing most at 2.00), −0.07 Å for Sc–P (2.54 Å long), +0.02 Å for Sr–O (2.55 Å long) and −0.04 to +0.09 Å for Sr–P (3.02 to 3.10 Å long, and changing most at 3.07).", "With a least direct gap of only 1.78 eV in r²SCAN, the Raman strengths are rough, and in our test a gap of 1.2 eV gave ZnO the wrong strongest line. They grow fast as a gap narrows, so any error in the gap shows in them, and a laser of 2.33 eV that is near the real gap, or above it, gives other strengths, by resonance.", "Polar modes are given at their transverse frequencies, with only the Raman area that is scattered within about 15 cm⁻¹ of those. Their longitudinal and oblique waves scatter at other frequencies, up to 625 cm⁻¹, and are left out of the lines, the total and the shares."]}, "run_times": {"this_property": ["r²SCAN DFPT Γ-point phonons, permittivity and Born charges with their ground state (8 atoms, 72 k-points, further k-points of its own for the field's response): 22 s on 16 vCPUs (AMD EPYC).", "r²SCAN DFPT Raman tensors and χ⁽²⁾ with their ground state (8 atoms, 80 k-points, 240-point k-mesh for the density and further k-points of its own for the field's response): 3.0 min on 16 vCPUs (Intel Xeon).", "Together these used 54 vCPU-minutes."]}}